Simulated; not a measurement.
{"series": "Co(NO)* → Co* + NO* on CoSi₂(111)", "what_changes": "the layer that covers the face", "about": "These values are gathered from the members' own records, and the series may have further members that aren't given here. A pair of members is compared in the methods that have both. The methods disagree on it if two put it in opposite orders, each by more than any stated margin, and it's otherwise too close to tell if one is within that margin. Signs are counted likewise. A percentage is null where the mean size is within the margin. Agreement between methods doesn't show that they're right.", "quantities": [{"quantity": "the top above the reactants, in eV", "methods_and_checks": ["Plane-wave PAW DFT. rev-vdW-DF2 made the structures and vibrations, from starts that learned potentials proposed, and r²SCAN+rVV10, optB88-vdW and RPBE are single points on those structures. optB88-vdW is close kin to rev-vdW-DF2, so their agreement shows little. RPBE has no dispersion, so it binds large fragments too weakly, to the slab and to each other. A star marks what is adsorbed. Energies are electronic, with no zero-point energy unless they say so. PET-MAD ran with D3 dispersion. A covered cell keeps its whole layer, and no barrier to getting through that is counted. Against 15 barriers of small molecules on Ru, Rh, Ir and NiAl, derived from measurements (three are those of functionals that match molecular beams, one of them RPBE), the mean absolute error was 0.41 eV (46% of the mean size) in rev-vdW-DF2, 0.50 (55%) in r²SCAN+rVV10, 0.35 (39%) in optB88-vdW and 0.16 (18%) in RPBE. On average rev-vdW-DF2 put the 7 from the gas 0.56 eV (77%) too low, the 5 splittings on the surface 0.29 eV (31%) too low and the 3 recombinations 0.28 eV (22%) too high. In rev-vdW-DF2, 29 differences between them of over 0.2 eV (0.87 on average) were 58% off, and 86% had the right sign. So rev-vdW-DF2 missed our pass mark (0.2 eV and 25%, with differences under 50% off and 85% right in sign). RPBE met it. Trends between faces are barely tested. No measured case had a halogen, a precursor or a large ligand, or was on Mo or a silicide. That check is of clean faces. Among spectators only two values were checked, water's binding among O on Ru and CO's barrier to burning among O on Rh (with 0.44 of a layer, against the measured 0.5), and the mean absolute error was 0.18 eV (20% of the mean size) in rev-vdW-DF2, 0.33 (37%) in r²SCAN+rVV10, 0.18 (21%) in optB88-vdW and 0.27 (30%) in RPBE. These are too few for a pass."], "members": [{"member": "none", "rev-vdW-DF2": 1.52, "r²SCAN+rVV10": 1.35, "optB88-vdW": 1.49, "RPBE": 1.83}, {"member": "Co*, 3 in the cell, or 2.7 a nm²", "note": "Its own record lists doubts.", "rev-vdW-DF2": 1.46, "r²SCAN+rVV10": 1.68, "optB88-vdW": 1.46, "RPBE": 1.64}], "agreement": {"margin": 0.05, "all methods but RPBE": {"on_each_member's_sign": {"agree": 2, "disagree": 0}, "on_each_pair's_order": {"agree": 0, "disagree": 1}}, "all methods": {"on_each_member's_sign": {"agree": 2, "disagree": 0}, "on_each_pair's_order": {"agree": 0, "disagree": 1}}, "r²SCAN+rVV10 against rev-vdW-DF2": {"on_each_member's_sign": {"agree": 2, "disagree": 0}, "on_each_pair's_order": {"agree": 0, "disagree": 1}, "mean_difference": 0.025, "mean_absolute_difference_as_percent_of_the_mean_size": 13.1, "mean_absolute_difference_in_changes_between_members_as_percent_of_their_mean_size": 650.0}, "optB88-vdW against rev-vdW-DF2": {"on_each_member's_sign": {"agree": 2, "disagree": 0}, "on_each_pair's_order": {"agree": 0, "disagree": 0, "too_close_to_tell": 1}, "mean_difference": -0.015, "mean_absolute_difference_as_percent_of_the_mean_size": 1.0, "mean_absolute_difference_in_changes_between_members_as_percent_of_their_mean_size": 50.0}, "RPBE against rev-vdW-DF2": {"on_each_member's_sign": {"agree": 2, "disagree": 0}, "on_each_pair's_order": {"agree": 1, "disagree": 0}, "mean_difference": 0.245, "mean_absolute_difference_as_percent_of_the_mean_size": 16.4, "mean_absolute_difference_in_changes_between_members_as_percent_of_their_mean_size": 216.7}}}]}